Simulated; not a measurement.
{"material": "amorphous Al₇₃Zr₂₇ oxide", "family": "optical oxide films and glasses", "design": {"base": "Al", "second": "Zr", "second_percent": 27, "third": null, "third_percent": 0, "fourth": null, "fourth_percent": 0}, "nominal_atomic_percent": {"Al": 27.7, "O": 62.05, "Zr": 10.25}, "method": "One cell of this glass, which learned potentials quenched from the melt and DFT then relaxed. One cell's values scatter about the glass's. Springs kept the hot anions from pairing. So fast a quench leaves more disorder than a real glass has, and the composition may really crystallise or unmix. VASP then calculated the cells in r²SCAN+rVV10 at one k-point, without spin. A learned potential proposes how the ions follow a strain or a field, and directions in which it slides are pinned. That can leave one cell's modulus a fifth too high. The moduli are Voigt's averages, an upper bound. Neighbours are counted within 1.32 times the cation's usual distance to its three nearest anions, and their means are over the cations. The mean bond length averages each kind of bond's median. The formation energy is from the elements' crystals and molecules, with no correction. The electrons' responses are plain r²SCAN's. The spectrum is of independent electrons on a finer mesh, with the empty bands raised by HSE06's shift. Tauc's line is fitted where α is 30,000 to 200,000 per cm, and no gap is given where it ends well below the cells' lowest transitions. The index is at 633 nm, from ε∞ in a finite field, with that spectrum's dispersion.", "check_against_measurements": {"summary": "Against measurements on dense films and bulk glasses of oxides and oxynitrides, this method's mean error, and its root-mean-square error in a change, were: density 1% low and 5% (45 cases); Young's modulus 18% low and 21% (29 cases); index 1% high and 3% (34 cases); dielectric constant κ 3% low and 37% (76 cases); Tauc gap 13% low and 23% (31 cases, and 1 with no value). Over amorphous materials of all sorts, they were 1% high and 2% for 50 bond lengths, and 1% high and 13% for 53 coordination numbers. No formation energy or thermal conductivity was compared.", "properties": {"density": {"bar": "met", "least_change_taken_as_resolved": "12%"}, "Young's modulus": {"bar": "missed, with an error in a change of 21% (23% among films), against a bar of 11% and 64% for predicting no change", "least_change_taken_as_resolved": "26%"}, "refractive index": {"bar": "missed, with an error in a change of 4.1% among films, against a bar of 3.5% and 19% for predicting no change", "least_change_taken_as_resolved": "7%"}, "dielectric constant κ": {"bar": "missed, with an error in a change of 37% (45% among films), against a bar of 15% and 90% for predicting no change", "least_change_taken_as_resolved": "57%"}, "Tauc gap": {"bar": "missed, with an error in a change of 23%, against a bar of 9% and 39% for predicting no change", "least_change_taken_as_resolved": "26%"}, "mean bond length": {"bar": "missed, with an error in a change of 2.7% among films, against a bar of 2% and 22% for predicting no change", "least_change_taken_as_resolved": "4%"}, "mean coordination number": {"bar": "missed, with an error in a change of 13% (15% among films), against a bar of 10% and 69% for predicting no change", "least_change_taken_as_resolved": "17%"}}}, "atoms_in_the_cell": {"Al": 28, "O": 64, "Zr": 11}, "density_g_per_cm3": 3.702, "youngs_modulus_gpa": 118.128, "mean_coordination": 4.897, "mean_bond_length_angstrom": 1.907, "formation_energy_ev_per_atom": -3.324, "bulk_modulus_gpa": 101.184, "shear_modulus_gpa": 45.245, "failures": [], "structure_from_the_learned_potential": {"cubic_cell_side_angstrom": 10.772, "positions_angstrom": {"Al": [[2.553, 9.264, 8.932], [5.103, 5.599, 9.546], [0.142, 0.534, 0.955], [2.223, 1.508, 3.109], [1.453, 2.36, 5.385], [1.401, 7.755, 6.501], [5.409, 8.176, 7.543], [5.494, 3.108, 8.114], [4.296, 5.854, 6.588], [1.062, 5.485, 2.224], [9.731, 1.515, 3.679], [5.717, 7.983, 4.386], [6.73, 7.953, 0.223], [9.918, 10.691, 6.179], [8.255, 9.07, 8.173], [3.294, 1.264, 0.563], [7.162, 3.068, 2.545], [1.947, 8.634, 1.253], [7.698, 3.565, 10.266], [8.814, 1.017, 9.004], [1.444, 5.396, 5.364], [5.829, 5.97, 1.832], [1.65, 10.352, 6.0], [3.83, 5.413, 3.433], [8.11, 0.564, 0.783], [3.155, 4.235, 0.446], [9.9, 8.809, 10.767], [3.22, 9.494, 4.075]], "O": [[10.204, 5.119, 2.645], [6.078, 4.029, 9.513], [2.12, 10.51, 7.706], [0.473, 9.564, 0.913], [6.062, 2.922, 3.967], [7.204, 7.358, 1.843], [1.632, 7.812, 8.261], [0.195, 5.49, 8.802], [9.292, 2.665, 6.241], [8.576, 7.698, 7.053], [8.466, 5.133, 10.51], [5.545, 9.216, 0.321], [2.481, 8.284, 10.422], [5.075, 0.889, 0.351], [3.81, 1.137, 2.342], [7.125, 4.78, 2.067], [6.357, 2.838, 6.6], [0.219, 6.628, 5.63], [7.425, 8.438, 4.479], [4.242, 9.089, 8.462], [5.195, 6.488, 8.081], [8.017, 5.516, 4.822], [6.56, 9.472, 7.833], [4.982, 9.544, 3.981], [2.588, 6.25, 6.366], [8.663, 2.754, 8.999], [4.485, 4.944, 4.988], [1.502, 4.634, 0.764], [9.577, 0.637, 2.135], [9.789, 8.715, 9.055], [3.373, 5.43, 9.914], [0.18, 9.238, 6.131], [0.886, 3.909, 6.045], [2.079, 5.46, 3.689], [4.24, 4.771, 1.821], [3.225, 2.726, 10.382], [1.607, 1.32, 1.391], [2.886, 2.854, 4.14], [2.553, 8.782, 5.524], [0.823, 2.492, 8.647], [2.935, 2.008, 6.459], [7.611, 2.412, 0.911], [5.658, 6.473, 0.155], [4.313, 4.142, 7.313], [4.807, 1.527, 8.414], [8.542, 2.783, 3.621], [9.554, 7.766, 3.177], [9.176, 0.028, 4.566], [2.925, 0.104, 9.974], [5.133, 7.466, 5.934], [3.102, 9.268, 2.337], [8.705, 5.026, 7.507], [10.083, 7.03, 0.169], [7.54, 7.735, 9.48], [8.48, 9.392, 0.867], [2.313, 0.194, 4.382], [0.594, 2.076, 3.778], [7.033, 0.079, 2.28], [7.377, 0.366, 9.842], [0.524, 1.004, 6.127], [8.91, 10.745, 7.598], [4.996, 6.785, 3.219], [1.534, 6.992, 1.511], [9.777, 0.699, 10.432]], "Zr": [[8.875, 6.056, 1.633], [1.56, 6.451, 10.045], [8.488, 9.444, 3.037], [10.281, 3.69, 7.72], [4.51, 2.976, 5.382], [5.399, 10.596, 9.393], [2.574, 1.628, 8.457], [9.102, 6.458, 8.88], [7.82, 3.603, 5.426], [5.11, 10.377, 1.955], [9.031, 7.106, 5.193]]}}, "structure_relaxed_by_dft": {"cubic_cell_side_angstrom": 10.768, "positions_angstrom": {"Al": [[2.561, 9.25, 8.933], [5.069, 5.575, 9.535], [0.152, 0.545, 0.953], [2.241, 1.52, 3.114], [1.473, 2.368, 5.391], [1.384, 7.757, 6.504], [5.423, 8.167, 7.539], [5.503, 3.089, 8.122], [4.296, 5.851, 6.595], [1.046, 5.495, 2.237], [9.739, 1.54, 3.685], [5.73, 7.958, 4.377], [6.694, 7.92, 0.206], [9.93, 10.71, 6.184], [8.26, 9.078, 8.159], [3.296, 1.26, 0.562], [7.154, 3.063, 2.554], [1.949, 8.631, 1.25], [7.685, 3.562, 10.27], [8.82, 1.025, 9.004], [1.444, 5.399, 5.376], [5.805, 5.949, 1.821], [1.667, 10.351, 5.992], [3.816, 5.398, 3.441], [8.128, 0.568, 0.786], [3.119, 4.226, 0.447], [9.898, 8.796, 0.006], [3.221, 9.473, 4.069]], "O": [[10.181, 5.14, 2.656], [6.062, 4.016, 9.527], [2.16, 10.496, 7.692], [0.482, 9.568, 0.895], [6.05, 2.925, 3.968], [7.195, 7.334, 1.817], [1.612, 7.815, 8.268], [0.172, 5.486, 8.781], [9.303, 2.641, 6.239], [8.568, 7.694, 7.042], [8.451, 5.131, 10.482], [5.556, 9.217, 0.324], [2.495, 8.268, 10.422], [5.069, 0.881, 0.336], [3.827, 1.152, 2.336], [7.1, 4.758, 2.039], [6.37, 2.84, 6.611], [0.215, 6.63, 5.629], [7.427, 8.435, 4.462], [4.254, 9.073, 8.467], [5.188, 6.485, 8.084], [8.0, 5.519, 4.771], [6.566, 9.476, 7.817], [4.983, 9.51, 3.967], [2.584, 6.25, 6.383], [8.644, 2.761, 8.993], [4.469, 4.949, 5.001], [1.472, 4.635, 0.774], [9.589, 0.652, 2.141], [9.77, 8.718, 9.06], [3.339, 5.417, 9.905], [0.186, 9.248, 6.144], [0.891, 3.911, 6.062], [2.066, 5.468, 3.698], [4.209, 4.766, 1.817], [3.211, 2.721, 10.367], [1.619, 1.325, 1.4], [2.898, 2.871, 4.141], [2.539, 8.765, 5.508], [0.791, 2.444, 8.642], [2.946, 2.022, 6.468], [7.621, 2.408, 0.917], [5.622, 6.457, 0.146], [4.33, 4.145, 7.336], [4.808, 1.512, 8.409], [8.535, 2.789, 3.63], [9.564, 7.794, 3.181], [9.197, 0.052, 4.569], [2.907, 0.095, 9.977], [5.15, 7.452, 5.931], [3.098, 9.283, 2.327], [8.681, 5.01, 7.453], [10.071, 7.015, 0.156], [7.525, 7.731, 9.468], [8.5, 9.404, 0.889], [2.344, 0.198, 4.384], [0.612, 2.08, 3.786], [7.035, 0.093, 2.28], [7.388, 0.359, 9.841], [0.553, 1.006, 6.129], [8.917, 10.748, 7.6], [4.997, 6.761, 3.216], [1.52, 6.996, 1.514], [9.778, 0.723, 10.435]], "Zr": [[8.85, 6.041, 1.61], [1.532, 6.46, 10.045], [8.511, 9.477, 3.045], [10.282, 3.685, 7.723], [4.522, 2.98, 5.393], [5.408, 10.58, 9.383], [2.569, 1.614, 8.454], [9.075, 6.454, 8.841], [7.834, 3.617, 5.451], [5.117, 10.378, 1.956], [9.02, 7.101, 5.166]]}}, "run_times": ["melt and quench on the learned potential PET-MAD-S 1.6, 6 runs (100 to 103 atoms): 7,394 to 10,707 s each on 4 vCPUs (AMD EPYC).", "r²SCAN+rVV10 relaxation in VASP, 6 runs (100 to 103 atoms): 240 to 901 s each on 16 vCPUs (AMD EPYC, Intel Xeon).", "r²SCAN response to a field in VASP, 4 runs (100 to 103 atoms): 666 to 1,485 s each on 16 vCPUs (AMD EPYC, Intel Xeon).", "r²SCAN+rVV10 force constants in VASP, 4 runs (100 to 103 atoms): 462 to 591 s each on 16 vCPUs (AMD EPYC, Intel Xeon).", "r²SCAN+rVV10 elastic constants in VASP, 6 runs (100 to 103 atoms): 531 to 1,202 s each on 16 vCPUs (AMD EPYC, Intel Xeon).", "HSE06 levels in VASP, 4 runs (100 to 103 atoms): 112 to 240 s each on 16 vCPUs (Intel Xeon).", "r²SCAN optical spectrum in VASP, 4 runs (100 to 103 atoms): 369 to 431 s each on 16 vCPUs (AMD EPYC, Intel Xeon)."]}